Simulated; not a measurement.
{"formula": "TlNiCrCl6", "space_group": "P312", "property": "effective masses", "method": {"name": "r²SCAN+U+rVV10 without spin–orbit coupling or phonons, as the bare bands' conductivity masses, averaged over each edge's carriers at 300 K", "program": "The DFT code and BoltzTraP2 26.3.1"}, "notes": ["A carrier's mass is the harmonic mean over directions.", "The distance to the next band is the least at one k-point, among the states within 0.1 eV of the edge.", "Spin–orbit coupling on its heavy atoms can change the masses markedly.", "The moments are held in their order, which a real crystal may have lost at 300 K. Another order, even of nearly the same energy, can halve or double a heavy mass.", "Values are capped at 50 mₑ. A heavier mass is only rough, and the interpolation's noise can make it far too light.", "These masses can depend strongly on the U, and with the same U two codes differed by a quarter in one of our tests. Real carriers in such a crystal may hop as small polarons, which are left out.", "The remaining notes are on the crystal's structure and ground state.", "In our tests on five chlorides and bromides, the gap in r²SCAN with a U was up to 1.5 eV too narrow.", "r²SCAN+U+rVV10 can choose the wrong magnetic order, or give one to a crystal that really has none."], "caution": "Some of these results are doubtful; see the notes after them.", "values": {"electron_mass_mₑ": 11, "electron_masses_by_direction_mₑ": {"in the ab plane": 7.4, "along c": "over 50"}, "electron_density_of_states_mass_mₑ": 11, "effective_density_of_conduction_states_at_300_K_per_cm3": 8.6e+20, "distance_to_the_next_conduction_band_of_its_spin_eV": 0.0, "hole_mass_mₑ": 1.5, "hole_masses_by_direction_mₑ": {"in the ab plane": 2.3, "along c": 0.84}, "hole_density_of_states_mass_mₑ": 2.5, "effective_density_of_valence_states_at_300_K_per_cm3": 9.7e+19, "distance_to_the_next_valence_band_of_its_spin_eV": 0.27}, "structure": {"cell": {"a": 6.148, "c": 7.093}, "sites": [["Tl", "1a", 0, 0, 0], ["Ni", "1d", "1/3", "2/3", 0.5], ["Cr", "1f", "2/3", "1/3", 0.5], ["Cl", "6l", 0.3675, 0.0059, 0.3099]], "relaxed_in": "r²SCAN+U+rVV10 (U = 2.4 eV on Ni and 1 eV on Cr)", "starting_structure": "a calculated one from the Alexandria database"}, "ground_state": {"method": "r²SCAN+U+rVV10", "program": "dft", "energy_above_hull_meV_per_atom": 42, "magnetic_order": "antiferromagnetic", "kind_of_order_is_decided_in_this_method": false}, "notes_on_the_results": {"notes": ["Electrons: 7.42 mₑ in the ab plane and 220 along c, with a harmonic mean of 10.9. Their density-of-states mass, with all bands and valleys, is 10.5 mₑ. At the edge's own wavevector, the next band of its spin lies 0.21 eV higher. Among the states within 0.1 eV of the edge, that vertical distance falls to zero.", "HSE06 puts a band edge in another valley, so the masses may differ from these.", "The magnetic cell is twice as large as the crystal's primitive cell. That folds the bands, so the next band can be the same one, brought from another wavevector.", "The remaining notes are on the crystal's structure and ground state.", "The magnetic order is undecided, since the lowest states are too close to rank with confidence.", "The gap depends on the order: in r²SCAN+U+rVV10 and on the same k-points, another state, with a net moment of 1.0 μB per formula unit, has a gap that is 0.16 eV narrower."], "on_the_method": {"known_error": "We have no test on magnets or on bands as narrow as its electrons', whose masses depend strongly on the functional and the U, and whose real carriers often hop as small polarons."}}, "run_times": {"this_property": ["r²SCAN+U+rVV10 single point with band energies, 6 runs (18 atoms, 96 k-points, spin-polarised): from 14 s (bands at 1 k-point) to 4.5 min (bands at 320 k-points) on 16 vCPUs (Intel Xeon), summing to 12 min.", "BoltzTraP2, band interpolation and Boltzmann transport (18 atoms, 12 bands, 331 irreducible k-points): 6 s on 4 vCPUs (AMD EPYC).", "Together these used 3.1 vCPU-hours."]}}